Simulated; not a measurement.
{"formula": "KHgSbBr6", "space_group": "P312", "property": "electric field gradients and quadrupole couplings", "method": {"name": "r²SCAN+rVV10", "program": "dft", "known_error": "These runs use's own PAW data, which differ from the ground state's."}, "notes": ["The gradients are for atoms at rest. Vzz is the tensor's principal value of largest size. A coupling is the size of eQVzz/h, for the isotope's tabulated quadrupole moment Q (Stone, IAEA, INDC(NDS)-0833, 2021).", "Spin–orbit coupling is left out, which can move the gradients at and beside Hg and Sb. In our tests it moved some heavy elements' by next to nothing, and Bi's in Bi₂Se₃ by over half.", "We haven't compared a gradient at Hg with measurement, so the known error doesn't cover it.", "The remaining notes are on the crystal's structure and ground state.", "The gap of a halide in r²SCAN+rVV10 is typically 25 to 35% too narrow, by our tests."], "values": {"sites": {"K": {"Vzz_1e21_V_per_m2": -0.177, "asymmetry": 0.0, "isotope": "39K", "quadrupole_coupling_size_MHz": 0.258, "highest_NQR_line_MHz": 0.129}, "Hg": {"Vzz_1e21_V_per_m2": -0.026, "asymmetry": 0.0, "Vzz_axis": "along c", "isotope": "201Hg", "quadrupole_coupling_size_MHz": 0.239, "highest_NQR_line_MHz": 0.12}, "Sb": {"Vzz_1e21_V_per_m2": 0.048, "asymmetry": 0.0, "isotope": "121Sb", "quadrupole_coupling_size_MHz": 0.625, "highest_NQR_line_MHz": 0.187}, "Br": {"Vzz_1e21_V_per_m2": -22.6, "asymmetry": 0.58, "isotope": "79Br", "quadrupole_coupling_size_MHz": 168, "highest_NQR_line_MHz": 88.7}}}, "structure": {"cell": {"a": 7.234, "c": 6.899}, "sites": [["K", "1a", 0, 0, 0], ["Hg", "1d", "1/3", "2/3", 0.5], ["Sb", "1f", "2/3", "1/3", 0.5], ["Br", "6l", 0.3693, -0.0002, 0.2629]], "relaxed_in": "r²SCAN+rVV10", "starting_structure": "a calculated one from the Alexandria database"}, "ground_state": {"method": "r²SCAN+rVV10", "program": "dft", "energy_above_hull_meV_per_atom": 46, "magnetic_order": "none"}, "run_times": {"this_property": ["r²SCAN+rVV10 single point with electric field gradients (9 atoms, 150 k-points): 35 s on 4 vCPUs (Intel Xeon)."]}}